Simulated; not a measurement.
{"material": "amorphous La₀.₇Er₀.₃O₁.₅ on InGaAs₂", "family": "amorphous insulators on silicon, germanium and other cubic channels", "design": {"channel": "InGaAs2", "host": "La", "guest": "Er", "share": 0.3, "nitrogen": 0}, "what": "one cell of amorphous La₀.₇Er₀.₃O₁.₅", "formula": "Er11La25O54", "method": "Quenched from the melt with the learned potential PET-MAD, which also gave the vibrations, and relaxed with its cell in r²SCAN (our DFT code). The gap with vibrations is from one snapshot, so its difference from the gap at rest is noisy. A gap is at Γ. It passes over one filled level for every 20 anions, and up to as many empty ones that are spread over fewer than ten atoms. The optical permittivity is from r²SCAN in VASP.", "check_against_measurements": {"summary": "This method failed its check, against internal photoemission from one group on 12 channels and photoemission from seven groups on silicon. Between channels, a change in the insulator's conduction edge over the channel's valence edge was 0.68 eV off (root mean square), where 0.5 was allowed and predicting no change gives 0.70. A change of insulator was 0.69 eV off for electrons, against 0.64, and 0.87 for holes, against 0.92. Without silica, both were about twice as far off as predicting no change. Against internal photoemission, the conduction edges of insulators other than silica lay 0.5 eV too low on silicon, on average, and 0.5 eV too high on germanium. Barriers for holes were 0.7 eV too high on average, and Al₂O₃'s and HfO₂'s on silicon 0.9 to 2.3 eV too high. Nine of the alloy channels weren't compared, SiGe among them. The channel's gap, which the barrier for electrons subtracts, is unchecked, as are the density, the permittivity and the bonds.", "properties": {}}, "known_limit": "Where our DFT code holds a lanthanide's 4f shell in the core, it uses pslibrary's PAW files with an added f projector. That projector was set by agreement with VASP, so a repeat in VASP isn't wholly independent.", "caveats": ["The learned potential treated Er as Y. DFT has Er with its 4f shell in the core, so the edges leave out any 4f levels.", "By our own rule, a cell is partly crystallised if its cations' strongest Bragg peak is over half a perfect crystal's. Glassy ones have 0.15 to 0.4 of it, and some lie between.", "The hybrid's gaps of these glasses can miss those of real films by about 2 eV either way. Silica's is 9.9 eV against a measured 8.9 (Afanas'ev and Stesmans, 2000)."], "quench_ps": 13.8, "partly_crystallised": false, "density_g_cm3": 6.79, "optical_permittivity_zz": 4.047, "gap_ev": {"r2scan": 3.768, "hse06": 4.74, "dielectric_dependent_pbe0": 5.455, "dielectric_dependent_pbe0_with_vibrations": 4.901}, "cations": {"Er": {"anions_around": 5.636, "median_bond_angstrom": 2.238}, "La": {"anions_around": 6.32, "median_bond_angstrom": 2.47}}, "largest_force_left_ev_angstrom": 0.088, "structure_from_learned_potential": {"lattice_angstrom": [[11.509, 0.0, 0.0], [0.0, 11.509, 0.0], [0.0, 0.0, 11.509]], "sites_fractional": [["O", 0.7564, 0.4957, 0.3891], ["O", 0.2508, 0.7555, 0.9321], ["La", 0.8031, 0.439, 0.5734], ["La", 0.5889, 0.9759, 0.7706], ["O", 0.9345, 0.6742, 0.8755], ["Er", 0.5966, 0.1195, 0.0348], ["La", 0.306, 0.1396, 0.6095], ["La", 0.8853, 0.5804, 0.2676], ["O", 0.3944, 0.3129, 0.6596], ["O", 0.6817, 0.2852, 0.9695], ["O", 0.9117, 0.264, 0.3877], ["La", 0.3449, 0.8659, 0.0997], ["O", 0.4709, 0.4638, 0.2976], ["Er", 0.9741, 0.8971, 0.198], ["La", 0.756, 0.1498, 0.4766], ["La", 0.0665, 0.3793, 0.0706], ["O", 0.6857, 0.7992, 0.8353], ["O", 0.9609, 0.0645, 0.8362], ["O", 0.1947, 0.5327, 0.7562], ["La", 0.3053, 0.8547, 0.7709], ["La", 0.0424, 0.0127, 0.6625], ["O", 0.7288, 0.4732, 0.7706], ["O", 0.4422, 0.6847, 0.0869], ["O", 0.905, 0.0356, 0.5178], ["O", 0.6769, 0.15, 0.2074], ["O", 0.5092, 0.1444, 0.8453], ["O", 0.1587, 0.2732, 0.9139], ["O", 0.0726, 0.492, 0.2942], ["O", 0.1839, 0.7508, 0.6096], ["Er", 0.1025, 0.3684, 0.7492], ["O", 0.4607, 0.4039, 0.9242], ["O", 0.1247, 0.9845, 0.2649], ["O", 0.369, 0.6962, 0.43], ["O", 0.7255, 0.0409, 0.9093], ["La", 0.0083, 0.6569, 0.6892], ["La", 0.4795, 0.8883, 0.4669], ["O", 0.418, 0.1819, 0.4382], ["O", 0.0398, 0.8995, 0.017], ["O", 0.8817, 0.0408, 0.2734], ["La", 0.0897, 0.6923, 0.0216], ["La", 0.8156, 0.8229, 0.5004], ["O", 0.1173, 0.2365, 0.6056], ["O", 0.9552, 0.3902, 0.8751], ["La", 0.585, 0.4141, 0.1044], ["Er", 0.1014, 0.0776, 0.9665], ["La", 0.6954, 0.9392, 0.2423], ["O", 0.7927, 0.4132, 0.148], ["O", 0.9725, 0.7804, 0.3543], ["La", 0.3578, 0.5761, 0.9203], ["Er", 0.0939, 0.3732, 0.442], ["La", 0.8351, 0.2172, 0.8624], ["O", 0.4256, 0.9658, 0.6399], ["Er", 0.3003, 0.6013, 0.5999], ["La", 0.1879, 0.8319, 0.3946], ["Er", 0.8259, 0.5223, 0.9422], ["O", 0.2122, 0.0381, 0.7936], ["O", 0.4205, 0.6584, 0.7345], ["La", 0.2824, 0.5627, 0.2605], ["O", 0.7979, 0.8369, 0.0928], ["Er", 0.6064, 0.7689, 0.0113], ["La", 0.8656, 0.8808, 0.8948], ["O", 0.1733, 0.0085, 0.5011], ["La", 0.3491, 0.2233, 0.9375], ["Er", 0.4352, 0.367, 0.4707], ["La", 0.5887, 0.6089, 0.3965], ["La", 0.325, 0.1306, 0.2571], ["O", 0.9314, 0.8477, 0.6849], ["O", 0.1657, 0.2371, 0.324], ["O", 0.9648, 0.1951, 0.0602], ["Er", 0.0407, 0.1031, 0.3834], ["O", 0.467, 0.8753, 0.8929], ["La", 0.6292, 0.6462, 0.715], ["O", 0.1948, 0.7411, 0.2011], ["O", 0.4524, 0.2312, 0.1095], ["O", 0.2206, 0.514, 0.0636], ["O", 0.2684, 0.4601, 0.4658], ["Er", 0.8405, 0.2348, 0.2008], ["O", 0.5509, 0.9372, 0.1085], ["O", 0.9626, 0.5521, 0.079], ["O", 0.5707, 0.4755, 0.5627], ["O", 0.8217, 0.6402, 0.598], ["O", 0.6646, 0.9769, 0.4509], ["O", 0.3672, 0.9321, 0.3036], ["O", 0.6108, 0.7603, 0.5537], ["La", 0.5695, 0.3347, 0.7636], ["O", 0.6549, 0.584, 0.9983], ["O", 0.7331, 0.2314, 0.6606], ["O", 0.0046, 0.4604, 0.5979], ["O", 0.2722, 0.0688, 0.0579], ["O", 0.7145, 0.7457, 0.3246]]}, "structure_after_r2scan": {"lattice_angstrom": [[11.813, -0.3, 0.208], [-0.3, 11.783, -0.309], [0.208, -0.309, 10.871]], "sites_fractional": [["O", 0.7556, 0.4162, 0.339], ["O", 0.2562, 0.7552, 0.9355], ["La", 0.8144, 0.4152, 0.5529], ["La", 0.5766, 0.9879, 0.7463], ["O", 0.9293, 0.6893, 0.8894], ["Er", 0.5762, 0.1325, 0.0133], ["La", 0.3066, 0.1372, 0.6233], ["La", 0.9049, 0.5633, 0.2647], ["O", 0.3862, 0.3226, 0.6841], ["O", 0.6663, 0.3033, 0.95], ["O", 0.9305, 0.2596, 0.4225], ["La", 0.3737, 0.853, 0.0916], ["O", 0.4865, 0.4727, 0.3172], ["Er", 0.9416, 0.9307, 0.2017], ["La", 0.7991, 0.1227, 0.5196], ["La", 0.0724, 0.3794, 0.0662], ["O", 0.6714, 0.7545, 0.9037], ["O", 0.9514, 0.0611, 0.8251], ["O", 0.1923, 0.5243, 0.7653], ["La", 0.3055, 0.8555, 0.7635], ["La", 0.0423, 0.9501, 0.6724], ["O", 0.7802, 0.5253, 0.7509], ["O", 0.4532, 0.6795, 0.0997], ["O", 0.9331, 0.9973, 0.5133], ["O", 0.6915, 0.1853, 0.1732], ["O", 0.4927, 0.1551, 0.8326], ["O", 0.1524, 0.2611, 0.8889], ["O", 0.0684, 0.4664, 0.2782], ["O", 0.1329, 0.752, 0.6217], ["Er", 0.1012, 0.3653, 0.7359], ["O", 0.5209, 0.5013, 0.8651], ["O", 0.1047, 0.9839, 0.2703], ["O", 0.3249, 0.7021, 0.4316], ["O", 0.7087, 0.0473, 0.8969], ["La", 0.9587, 0.6425, 0.6843], ["La", 0.4749, 0.8415, 0.4512], ["O", 0.4073, 0.2043, 0.4416], ["O", 0.0118, 0.9142, 0.0151], ["O", 0.8477, 0.063, 0.2968], ["La", 0.0824, 0.7293, 0.0299], ["La", 0.8018, 0.8179, 0.48], ["O", 0.1313, 0.2395, 0.5806], ["O", 0.9565, 0.3903, 0.8604], ["La", 0.6322, 0.3814, 0.1531], ["Er", 0.099, 0.0829, 0.9598], ["La", 0.6615, 0.9912, 0.2533], ["O", 0.8536, 0.3785, 0.1008], ["O", 0.9465, 0.7742, 0.2957], ["La", 0.346, 0.5748, 0.9009], ["Er", 0.1097, 0.3692, 0.431], ["La", 0.8433, 0.2176, 0.8983], ["O", 0.4199, 0.9619, 0.6218], ["Er", 0.254, 0.611, 0.5961], ["La", 0.1767, 0.8346, 0.3752], ["Er", 0.8471, 0.5204, 0.9488], ["O", 0.1966, 0.0178, 0.79], ["O", 0.3928, 0.6696, 0.7053], ["La", 0.3154, 0.5625, 0.2499], ["O", 0.7696, 0.8761, 0.1179], ["Er", 0.6396, 0.7225, 0.0979], ["La", 0.8307, 0.8815, 0.9033], ["O", 0.1764, 0.0067, 0.515], ["La", 0.3398, 0.2646, 0.9502], ["Er", 0.4263, 0.3781, 0.494], ["La", 0.63, 0.5827, 0.4014], ["La", 0.3355, 0.1281, 0.2501], ["O", 0.8679, 0.8191, 0.6779], ["O", 0.1747, 0.2318, 0.3125], ["O", 0.9755, 0.1847, 0.0775], ["Er", 0.0704, 0.1111, 0.4144], ["O", 0.4582, 0.9038, 0.8791], ["La", 0.6135, 0.6385, 0.7393], ["O", 0.2141, 0.7228, 0.1934], ["O", 0.4618, 0.2532, 0.1127], ["O", 0.2713, 0.4496, 0.0565], ["O", 0.2709, 0.4648, 0.4651], ["Er", 0.8597, 0.2416, 0.2295], ["O", 0.5108, 0.0044, 0.1338], ["O", 0.9939, 0.5599, 0.0664], ["O", 0.5918, 0.4583, 0.5675], ["O", 0.8313, 0.6162, 0.4852], ["O", 0.6639, 0.9781, 0.4873], ["O", 0.3539, 0.9234, 0.3096], ["O", 0.6178, 0.7368, 0.5551], ["La", 0.5798, 0.3373, 0.7627], ["O", 0.729, 0.575, 0.1192], ["O", 0.753, 0.2521, 0.6778], ["O", 0.0137, 0.4608, 0.5867], ["O", 0.262, 0.1118, 0.0479], ["O", 0.6201, 0.7761, 0.2995]]}, "run_times": ["r²SCAN and HSE06 on the channel's crystal in our DFT code (8 atoms): 279 s on 16 vCPUs (AMD EPYC).", "melt, quench and vibrations of the glass with PET-MAD, 6 runs (90 atoms): 1,551 to 2,397 s each on 4 vCPUs (AMD EPYC).", "r²SCAN relaxation of the glass in our DFT code, 6 runs (90 atoms): 178 to 2,079 s each on 16 vCPUs (AMD EPYC, Intel Xeon).", "levels of the glass in our DFT code, once with HSE06 and twice with dielectric-dependent PBE0, 6 runs (90 atoms): 244 to 489 s each on 16 vCPUs (AMD EPYC, Intel Xeon).", "melt and quench of the insulator on the channel with PET-MAD, 10 runs (225 atoms): 413 to 1,652 s each on 16 vCPUs (AMD EPYC, Intel Xeon).", "r²SCAN relaxation of the stack in our DFT code, 10 runs (225 atoms): 401 to 1,061 s each on 16 vCPUs (Intel Xeon)."]}